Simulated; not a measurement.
{"formula": "Ti5Sn3Si", "space_group": "P6_3/mcm", "property": "optical response and colour of a metal", "method": {"name": "r²SCAN", "program": "dft", "known_error": "In our tests on 21 metals, its reflectance near 633 nm missed the measured one by 4 percentage points in the median, but by 19 to 28 in copper, TiN and AuAl₂, and in an earlier test by 38 in VN."}, "notes": ["The spectrum is that of independent particles, without local fields or spin–orbit coupling. The free electrons' damping isn't calculated, but taken as 0.1 eV. The transitions between bands are smeared by 0.1 eV, and their lifetimes, which would smooth peaks and dips, are left out.", "A reflectance is a flat surface's at normal incidence, and the colour is that of its mirror reflection in daylight. They and ε are means over polarisations. The film is free-standing and has that mean ε, and the sunlight is AM1.5G. The sphere is far smaller than the wavelength, and a value for a range is a mean over photon energy.", "The lowest plasmon is taken as the first energy at which ε₁ rises through zero with an ε₂ under 2, or under 5 if that zero is sharp. The strongest peak of energy loss can lie far higher. Over 8 eV ε₁ often grazes zero, so the plasmon can be many eV wide, and another zero could have counted. Its energy hasn't been tested against measurement."], "values": {"unscreened_plasma_energy_of_free_electrons_eV": 2.65, "least_unscreened_plasma_energy_over_polarisations_eV": 2.1, "polarisation_of_plasmon_and_onset": "along c", "lowest_plasmon_eV": 16.9, "interband_onset_eV": null, "reflectance_percent": {"450 nm": 44, "550 nm": 46, "633 nm": 52, "650 nm": 53}, "permittivity_at_633_nm": {"ε1": 0.77, "ε2": 19}, "interband_ε2": {"0.5 eV": 47, "0.75 eV": 31, "1 eV": 25, "1.25 eV": 29, "1.5 eV": 26, "2 eV": 18, "3 eV": 15, "5 eV": 12}, "colour_CIELAB": {"L*": 74, "a*": 4, "b*": 3, "C*": 5}, "sunlight_absorbed_by_an_opaque_piece_percent": 47, "daylight_through_a_10_nm_film_percent": 29, "width_of_hyperbolic_range_eV": 0.0, "absorption_of_a_small_sphere_in_water_um2_per_um3": {"400 to 700 nm": 14, "700 to 1350 nm": 4.9}, "mean_interband_ε2_from_800_to_2500_nm": 30}, "structure": {"cell": {"a": 8.209, "c": 5.506}, "sites": [["Ti", "4d", "1/3", "2/3", 0], ["Ti", "6g", 0.2579, 0, 0.25], ["Sn", "6g", 0.6056, 0, 0.25], ["Si", "2b", 0, 0, 0]], "relaxed_in": "r²SCAN", "starting_structure": "a guess, made by putting other elements into another crystal's structure, and relaxing or resizing it with learned potentials"}, "ground_state": {"method": "r²SCAN", "program": "dft", "energy_above_hull_meV_per_atom": 0, "magnetic_order": "none"}, "notes_on_the_results": {"notes": ["The free electrons' plasma energy is 2.65 eV (2.1 across c and 3.5 along c). The plasmon is given for light polarised along c, where the crystal conducts best. That polarisation's ε₁ first rises through zero at 0.86 eV, but with an ε₂ of 30 that is too damped to count as a plasmon. The lowest zero that is sharp, or has little loss, is the plasmon at 16.90 eV.", "Up to 8 eV, the mean ε₂ of the transitions between bands has a local peak of 13 at 4.6 eV. For light polarised along c, the ε₂ of the transitions between bands is already over 1 at 0.3 eV, the lowest energy that is looked at, so no onset is given. A clear window, in which it stays under 1 just above the plasmon, is looked for only where the plasmon lies under 5 eV.", "At 633 nm, by axis, ε is 2.0 + 19i across c and −1.7 + 17i along c.", "The absorption of a small sphere of it in water has no strong, clear peak between 0.5 and 5 eV, but rises to 39 μm² per μm³ by 5 eV. The sphere's plasmon needs ε₁ near −3.5 and a small ε₂.", "From 1.57 eV to 2.16 eV, ε₁ is negative for one polarisation and positive for another, and that is the widest of several such stretches. But to count as hyperbolic it has to be larger in size than ε₂ in both, and no such range is 0.05 eV wide. Within that stretch it comes nearest at 1.84 eV, where ε is 3.6 + 21i across c and −2.6 + 20i along c."]}, "run_times": {"this_property": ["r²SCAN single point with independent-particle optics (18 atoms, 216 k-points, 252 bands, k·p interpolation between the k-points): 3.8 min on 4 vCPUs (Intel Xeon)."]}}